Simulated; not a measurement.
{"formula": "Fe3Al2Si3", "space_group": "P-1", "property": "surface energy and band edges", "of": {"face": "(0 1 0)", "termination": "Si, with Al at 0.34 Å beneath it as cut"}, "method": {"name": "r²SCAN on a slab, with HSE06 for the band edges that are marked so", "program": "dft", "known_error": "In our tests on ten faces, ionisation energies were on average 0.4 eV off in HSE06 and 0.8 in r²SCAN, and up to 1.1 and 1.7 too low (MgO), and seven faces' affinities 0.3 and 0.4 eV off on average, and up to 0.9 and 1.2; the surface energy is untested."}, "notes": ["The slab has no spin, so any moment that Fe would take up at the face is left out.", "The band edges given are the crystal's own.", "Broken Si–Si bonds may be left dangling, and a face that rebonds can have a far lower energy and other band edges.", "The surface stress is rough: in our test on one face of a metal, it went from 0.8 to 1.9 N/m with the mesh and the thickness.", "The slab is bare and stoichiometric. A learned potential (PET-OMat) chose its cut and starting positions, from which r²SCAN relaxed it, with its middle held. A reconstruction may have been missed.", "The remaining notes are on the crystal's structure and ground state.", "In an intermetallic compound, boride, carbide or silicide of a transition metal, the gap in r²SCAN can be too wide as well as too narrow."], "caution": "Some of these results are doubtful; see the notes after them.", "structure": {"cell": {"a": 4.561, "b": 6.27, "c": 7.392, "alpha": 101.85, "beta": 106.78, "gamma": 100.58}, "sites": [["Fe", "2i", 0.0393, 0.2914, 0.4143], ["Fe", "2i", 0.1345, 0.3181, 0.0569], ["Fe", "2i", 0.3645, 0.028, 0.2328], ["Al", "2i", 0.0503, 0.6443, 0.272], ["Al", "2i", 0.4135, 0.6749, 0.0512], ["Si", "2i", 0.1802, 0.9771, 0.8876], ["Si", "2i", 0.2752, 0.0411, 0.5322], ["Si", "2i", 0.4582, 0.587, 0.6521]], "relaxed_in": "r²SCAN", "starting_structure": "a measured one from the Crystallography Open Database", "slab": {"atoms": 48, "thickness_A": 17.8, "surface_cell": {"a": 4.56, "b": 7.39, "gamma": 73.2}}}, "values": {"surface_energy_J_per_m2": 2.0, "ionisation_energy_eV": 4.65, "electron_affinity_eV": 4.23, "ionisation_energy_hse06_eV": 4.61, "electron_affinity_hse06_eV": 3.61, "work_function_eV": 4.79, "gap_at_face_eV": 0.0, "tensile_surface_stress_averaged_over_directions_N_per_m": 2.6, "outer_atoms_move_out_from_slab_middle_A": {"Si": -0.16}}, "ground_state": {"method": "r²SCAN", "program": "dft", "energy_above_hull_meV_per_atom": 0, "magnetic_order": "none"}, "notes_on_the_results": {"notes": ["The face has states of its own at the Fermi level. Moments or a larger reconstruction could open a gap and lower the energy.", "In the slab's middle the Fermi level lies 0.1 eV under the crystal's gap. In a thick crystal, charge would pass between the face and the inside and bend the bands, so the ionisation energy and the affinity may be too low by about as much.", "HSE06 was run on a mesh that is coarse for a slab with no gap, so its band edges are less sure.", "The cut breaks 18.6 Fe–Al (2.38 to 2.64 Å), 9.3 Al–Al (2.51 to 2.78 Å), 6.2 Al–Si (2.77 Å), 6.2 Fe–Fe (2.80 to 2.94 Å), 6.2 Fe–Si (2.37 Å) and 3.1 Si–Si (2.46 Å) bonds per nm², besides 12.4 Al–Si (2.87 to 2.99 Å) contacts, for the two new faces together."]}, "run_times": {"this_property": ["The learned potential PET-OMat, first guess at the structure, which DFT may not use (16 atoms): 9 s on 4 vCPUs (Intel Xeon).", "The learned potential PET-OMat, screening and relaxations of candidate slabs, 3 runs (at most 128 atoms): from 65 s (1 face) to 4.5 min (14 faces) on 16 vCPUs, summing to 6.9 min.", "r²SCAN relaxation in a fixed cell, 9 runs (cell with vacuum): from 33 s (32 atoms, 15 k-points, 4 steps) to 14 min (80 atoms, 30 k-points, 4 steps) on 16 vCPUs, summing to 31 min.", "r²SCAN single point, 12 runs: from 7 s (32 atoms, 15 k-points, cell with vacuum) to 9.9 min (80 atoms, 72 k-points, cell with vacuum) on 16 vCPUs, summing to 17 min.", "HSE06 single point with band energies (16 atoms, 96 k-points, bands at 4 k-points): 3.1 min on 16 vCPUs (AMD EPYC).", "r²SCAN single point with band energies (16 atoms, 96 k-points, bands at 1 k-point): 12 s on 4 vCPUs (AMD EPYC).", "r²SCAN single point with band energies (16 atoms, 112 k-points, bands at 1 k-point): 5 s on 16 vCPUs (AMD EPYC).", "HSE06 single point, 3 runs (cell with vacuum): from 12 min (32 atoms, 20 k-points) to 28 min (48 atoms, 12 k-points) on 16 vCPUs (AMD EPYC), summing to 51 min.", "Together these used 29 vCPU-hours.", "These runs were for 3 cuts of its faces together."]}}